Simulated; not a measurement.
{"formula": "MoSb2O6", "space_group": "P-1", "property": "band gap under pressure", "method": {"name": "r²SCAN, from cells of slightly less and more volume with the shape and atoms relaxed, at 0 K", "program": "dft", "known_error": "In our tests of r²SCAN on nine mostly stiff crystals without moments, the gap's dE/d ln V was on average 1.0 eV from the measured one and its dE/dP 7 meV per GPa, though a soft crystal's error per GPa can be many times that."}, "notes": ["The slopes leave out spin–orbit coupling, which can change them.", "The remaining notes are on the crystal's structure and ground state.", "The gap in r²SCAN is typically 20 to 30% too narrow, by our tests."], "values": {"gap_slope_with_pressure_meV_per_GPa": -88.2, "gap_slope_with_log_volume_eV": 4.14, "least_direct_gap_slope_with_log_volume_eV": 4.15, "hydrostatic_bulk_modulus_GPa": 46.9}, "structure": {"cell": {"a": 7.534, "b": 7.561, "c": 10.18, "alpha": 70.37, "beta": 70.96, "gamma": 83.29}, "sites": [["Mo", "2i", 0.2229, 0.2765, 0.0152], ["Mo", "2i", 0.2725, 0.7799, -0.001], ["Sb", "2i", 0.0614, 0.1256, 0.6752], ["Sb", "2i", 0.1314, 0.5622, 0.6706], ["Sb", "2i", 0.3806, 0.9202, 0.3349], ["Sb", "2i", 0.4228, 0.3717, 0.3332], ["O", "2i", 0.0219, 0.7345, 0.9405], ["O", "2i", 0.0841, 0.728, 0.1856], ["O", "2i", 0.1278, 0.798, 0.4325], ["O", "2i", 0.1953, 0.3739, 0.5638], ["O", "2i", 0.2363, 0.0232, 0.9413], ["O", "2i", 0.2437, 0.0831, 0.183], ["O", "2i", 0.2568, 0.4689, 0.0643], ["O", "2i", 0.2724, 0.4, 0.8133], ["O", "2i", 0.3088, 0.1146, 0.4353], ["O", "2i", 0.3859, 0.6879, 0.5611], ["O", "2i", 0.3983, 0.7556, 0.8162], ["O", "2i", 0.469, 0.7628, 0.0596]], "relaxed_in": "r²SCAN", "starting_structure": "a measured one from the Crystallography Open Database"}, "ground_state": {"method": "r²SCAN", "program": "dft", "energy_above_hull_meV_per_atom": 0, "band_gap_eV": 1.75, "band_gap_with_spin_orbit_eV": 1.75, "magnetic_order": "none"}, "notes_on_the_results": {"notes": ["With 2% less and more volume (steps of 0.02 in ln V), and the shape and atoms relaxed, the pressure changes by +1.00 and −0.87 GPa, which is a bulk modulus of 46.9 GPa. Each 1% of volume changes a by 0.40%, b by 0.37% and c by 0.22%, and the angles too.", "The r²SCAN gap changes by −83 meV when squeezed and by +83 meV when stretched, so dE/d ln V is 4.14 eV and dE/dP is −88.2 meV per GPa.", "The gap stays direct, so the least direct gap has nearly the same slope."]}, "run_times": {"this_property": ["r²SCAN relaxation in a fixed cell, 9 runs (36 atoms, 84 k-points): from 58 s (5 steps) to 1.9 min (7 steps) on 16 vCPUs (AMD EPYC), summing to 13 min.", "r²SCAN single point with band energies, 3 runs (36 atoms, 18 k-points, bands at 81 k-points): 33 to 38 s each on 16 vCPUs (AMD EPYC), summing to 1.7 min.", "Together these used 4.0 vCPU-hours."]}}